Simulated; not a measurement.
{"formula": "Zn4P6ON12", "space_group": "I-43m", "property": "point defect", "of": {"defect": "interstitial H"}, "method": {"name": "HSE06 supercell at one k-point, with the atoms held where r²SCAN left them after a search in PBEsol, and corrected for its size", "program": "VASP 6.6.1, with our DFT code for the band gap and the permittivities, and pydefect 0.10.1 for the correction", "known_error": "Hydrogen's levels were 0.09 eV from measured ones on average in eight semiconductors, though in wide gaps it came out deep where a shallow state is also seen."}, "notes": ["Charges from +1 to −1 were calculated, in a supercell of 92 atoms whose images lie 11.3 Å apart. There, at one mean-value k-point, away from Γ, VASP relaxed eleven defect structures with PBEsol, and then, with r²SCAN, the best at each charge that the defect held. A relaxation stops, often at its first step in the second functional, once it is predicted to gain under 4 meV more in the first or 8 meV in the second, and that gain is counted. One that runs out of steps may have up to 50 meV left. The size correction (after Kumagai and Oba) uses a static permittivity of 8.6.", "Only its likeliest places were calculated, so a lower one may have been missed. Only the nearest neighbours are listed, so longer bonds may be left out.", "The remaining notes are on the crystal's structure and ground state.", "The gap in r²SCAN is typically 20 to 30% too narrow, by our tests."], "caution": "Some of these results are doubtful; see the notes after them.", "structure": {"cell": {"a": 8.023}, "sites": [["Zn", "8c", 0.1483, 0.1483, 0.1483], ["P", "12d", 0.25, 0.5, 0], ["O", "2a", 0, 0, 0], ["N", "24g", 0.1374, 0.1374, 0.4015]], "relaxed_in": "r²SCAN", "starting_structure": "a calculated one from the Materials Project"}, "values": {"host_band_gap_eV": 4.64, "stable_charges": [1, -1], "transition_levels": [{"charges": "+1/-1", "above_valence_band_eV": 3.18, "below_conduction_band_eV": 1.46}]}, "ground_state": {"method": "r²SCAN", "program": "our DFT code", "energy_above_hull_meV_per_atom": 0, "magnetic_order": "none"}, "notes_on_the_results": {"notes": ["VASP then ran HSE06 on four of the defect's structures and on the perfect cell, with the atoms held. Those are the states that were stable in r²SCAN or might become so, and the hybrid hasn't tested any other charge. The valence-band top is the perfect cell's highest level, moved by r²SCAN's step from its k-point to the true top, and the gap of 4.6 eV is HSE06's by our DFT code.", "As the Fermi level rises through the gap, the defect's charge goes from +1 to −1. (+1/−1) lies 3.18 eV above the valence-band top and 1.46 eV below the conduction-band bottom. It takes more than one electron at once (negative U), and there the charge 0 lies 0.78 eV higher.", "Counting from the valence-band top, the study from r²SCAN's energies, in the same gap, has (+1/−1) at 3.08 eV.", "At a charge of +1, it has 1 N at 1.04 Å. At a charge of −1, it has 2 Zn at 1.80 Å and 1 O at 2.19 Å.", "HSE06 often makes so wide a gap too narrow, by a few tenths of an eV or, in the widest, by over 2 eV, so levels may lie further from one edge or both than is given, and one just inside the true gap may be missed."]}, "run_times": {"this_property": ["Our DFT code, r²SCAN single point (23 atoms, 32 k-points): 6 s on 4 vCPUs (Intel Xeon 6975P-C).", "Our DFT code, HSE06 single point with band energies (23 atoms, 3×3×3 k-mesh, bands at 4 k-points): 37 s on 16 vCPUs (AMD EPYC).", "Our DFT code, r²SCAN single point with band energies (23 atoms, 5×5×5 k-mesh, bands at 4 k-points): 12 s on 4 vCPUs (Intel Xeon 6975P-C).", "Our DFT code, r²SCAN DFPT Γ-point phonons, permittivity and Born charges with their ground state (23 atoms, 32 k-points, further k-points of its own for the field's response): 49 s on 16 vCPUs (AMD EPYC).", "pydefect, finite-size charge corrections, 20 runs: 2 to 4 s each on 4 vCPUs, summing to 46 s.", "Its runs, timed or not, include those on the perfect crystal, and the semilocal search for the defect's structures."]}}